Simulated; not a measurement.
{"formula": "La3AlO6", "space_group": "Cmc2_1", "property": "surface energy and band edges", "of": {"face": "(2 2 1)", "terminations": ["O, with O at 0.08 Å and O at 0.33 Å beneath it as cut", "O, with O at 0.23 Å and O at 0.42 Å beneath it as cut"]}, "method": {"name": "r²SCAN on a slab", "program": "dft"}, "notes": ["The cut breaks 13.8 La–O (2.33 to 2.75 Å) and 1.0 Al–O (1.79 Å) bonds per nm², for the two new faces together.", "The slab's two sides differ, so its energy and stress are their means, and any pair of numbers is in the order of the terminations.", "The slab is bare and stoichiometric. A learned potential (PET-OMat) chose its cut.", "The remaining notes are on the crystal's structure and ground state.", "The gap in r²SCAN is typically 20 to 30% too narrow, by our tests."], "caution": "Some of these results are doubtful; see the notes after them.", "values": {"mean_surface_energy_J_per_m2": null, "ionisation_energy_eV": null, "electron_affinity_eV": null}, "structure": {"cell": {"a": 9.367, "b": 11.782, "c": 5.637}, "sites": [["La", "4a", 0, 0.1062, 0], ["La", "8b", 0.1929, 0.3924, 0.0357], ["Al", "4a", 0, 0.307, 0.5763], ["O", "4a", 0, 0.2875, 0.2642], ["O", "4a", 0, 0.4487, 0.6876], ["O", "8b", 0.147, 0.2418, 0.726], ["O", "8b", 0.159, 0.0107, 0.2715]], "relaxed_in": "r²SCAN", "starting_structure": "a calculated one from the Materials Project", "slab": {"atoms": 120, "thickness_A": 18.4, "surface_cell": {"a": 7.53, "b": 13.56, "gamma": 82.8}}}, "ground_state": {"method": "r²SCAN", "program": "dft", "energy_above_hull_meV_per_atom": 23, "magnetic_order": "none"}, "notes_on_the_results": {"notes": ["As cut, the slab has an electric field inside, from a polar cut or from charge that passes between its sides, and it wasn't relaxed. Another termination of this face needn't have one. Such a field tilts a slab's levels, and makes its energy depend on its thickness. So its figures are unreliable, and none is given as a value."], "on_the_method": {"known_error": "None applies, since it gives no value."}}, "run_times": {"this_property": ["The learned potential PET-OMat, first guess at the structure, which DFT may not use (20 atoms): 7 s on 4 vCPUs (AMD EPYC).", "The learned potential PET-OMat, screening and relaxations of candidate slabs, 4 runs (at most 128 atoms): from 1.8 min (1 face) to 11 min (13 faces) on 16 vCPUs (AMD EPYC), summing to 20 min.", "r²SCAN relaxation in a fixed cell, 6 runs (cell with vacuum): from 25 s (40 atoms, 9 k-points, 5 steps) to 2.1 min (120 atoms, 4 k-points, 7 steps) on 16 vCPUs (AMD EPYC), summing to 7.7 min.", "r²SCAN single point, 13 runs: from 14 s (40 atoms, 12 k-points, cell with vacuum) to 15 min (120 atoms, 32 k-points, cell with vacuum) on 16 vCPUs, summing to 40 min.", "r²SCAN single point, 5 runs: from 15 s (20 atoms, 48 k-points) to 56 s (40 atoms, 30 k-points) on 4 vCPUs (AMD EPYC), summing to 2.6 min.", "r²SCAN single point with band energies, 3 runs (cell with vacuum): from 76 s (60 atoms, 12 k-points, bands at 22 k-points) to 3.6 min (120 atoms, 6 k-points, bands at 12 k-points) on 16 vCPUs (AMD EPYC), summing to 8.0 min.", "r²SCAN single point with band energies, 2 runs (20 atoms, bands at 1 k-point): 11 s (16 k-points) and 14 s (36 k-points) on 4 vCPUs (AMD EPYC).", "HSE06 single point (20 atoms, 16 k-points): 19 s on 16 vCPUs (Intel Xeon).", "HSE06 single point, 2 runs (cell with vacuum): 11 min (40 atoms, 6 k-points) and 44 min (60 atoms, 3 k-points) on 16 vCPUs (AMD EPYC).", "HSE06 single point (80 atoms, 4 k-points, cell with vacuum): 4.4 h on 32 vCPUs (AMD EPYC).", "Together these used 177 vCPU-hours.", "These runs were for 5 cuts of its faces together."]}}